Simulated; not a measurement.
{"formula": "KHgAsO4", "space_group": "I-4", "property": "Bader charges", "method": {"name": "r²SCAN, with Bader's analysis of the density", "program": "our DFT code", "known_error": "In our tests on over 100 crystals, our DFT code's and VASP's mean charges of an element differed by 0.01 e in the median, and by about 0.3 e at most, in perchlorates, where our DFT code's match a calculation with all the electrons."}, "notes": ["A Bader charge is not an oxidation state: in a salt it's usually smaller, and in an alloy it also counts how the atoms share the space.", "Our own script averages the atoms' charges, and gives any maximum of the density on a bond between two like atoms of a non-metal or metalloid to those atoms.", "The values leave out spin–orbit coupling.", "The remaining notes are on the crystal's structure and ground state.", "The gap in r²SCAN is typically 20 to 30% too narrow, by our tests."], "caution": "The crystal's structure or ground state is in some doubt; see the notes after the results.", "values": {"mean_charges_e": {"K": 0.88, "Hg": 1.12, "As": 2.78, "O": -1.2}, "mean_basin_volumes_Å3": {"K": 20.6, "Hg": 23.9, "As": 8.2, "O": 18.0}}, "structure": {"cell": {"a": 5.939, "c": 7.732}, "sites": [["K", "2a", 0, 0, 0], ["Hg", "2b", 0, 0, 0.5], ["As", "2c", 0, 0.5, 0.25], ["O", "8g", 0.1408, 0.305, 0.3681]], "relaxed_in": "r²SCAN", "starting_structure": "a calculated one from the Alexandria database"}, "ground_state": {"method": "r²SCAN", "program": "our DFT code", "energy_above_hull_meV_per_atom": 40, "magnetic_order": "none"}, "notes_on_the_results": {"notes": ["The basins leave out 8% of the cell, where the density is under 0.001 electrons per bohr³.", "The remaining notes are on the crystal's structure and ground state.", "The crystal lies 40 meV per atom above another structure of this formula, one built by analogy with a form of AgHgAsO₄, in space group Fdd2."]}, "run_times": {"this_property": ["Our DFT code, r²SCAN single point with Bader charges (7 atoms, 7×7×7 k-mesh): 21 s on 4 vCPUs (Intel Xeon)."]}}